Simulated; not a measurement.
{"formula": "Sr4O(SeO3)Se2", "space_group": "Pm", "property": "point defect", "of": {"defect": "O vacancy", "site": ["O", "1a", 0.8819, 0, 0.5886]}, "method": {"name": "HSE06 supercell at one k-point, with the atoms held where r²SCAN left them after a search in PBEsol, and corrected for its size", "program": "VASP 6.6.1, with our DFT code for the band gap and the permittivities, and pydefect 0.10.1 for the correction", "known_error": "Seven anion vacancies' levels were 0.5 eV from measured ones on average."}, "notes": ["Only the nearest neighbours are listed, so longer bonds may be left out.", "The remaining notes are on the crystal's structure and ground state.", "The gap in r²SCAN is typically 20 to 30% too narrow, by our tests."], "caution": "Some of these results are doubtful; see the notes after them.", "values": {"host_band_gap_eV": 3.35, "stable_charges": [1, 0, -2, -4], "transition_levels": [{"charges": "+1/0", "above_valence_band_eV": 0.39, "below_conduction_band_eV": 2.96}, {"charges": "0/-2", "above_valence_band_eV": 2.18, "below_conduction_band_eV": 1.17}, {"charges": "-2/-4", "above_valence_band_eV": 2.29, "below_conduction_band_eV": 1.06}]}, "structure": {"cell": {"a": 4.202, "b": 9.215, "c": 6.625, "beta": 108.35}, "sites": [["Sr", "1a", 0, 0, 0], ["Sr", "1b", 0.0506, 0.5, 0.0975], ["Sr", "2c", 0.7482, 0.2758, 0.4988], ["O", "1a", 0.8819, 0, 0.5886], ["O", "1b", 0.6701, 0.5, 0.332], ["O", "2c", 0.1809, 0.1422, 0.3557], ["Se", "1a", 0.2561, 0, 0.5379], ["Se", "2c", 0.4516, 0.2586, 0.8931]], "relaxed_in": "r²SCAN", "starting_structure": "a calculated one from the Alexandria database"}, "ground_state": {"method": "r²SCAN", "program": "our DFT code", "energy_above_hull_meV_per_atom": 116, "magnetic_order": "none"}, "notes_on_the_results": {"notes": ["Charges from +2 to −4 were calculated, in a supercell of 55 atoms whose images lie 11.3 Å apart. There, at one mean-value k-point, away from Γ, VASP relaxed 15 defect structures with PBEsol, and then, with r²SCAN, the best at each charge that the defect held. A relaxation stops, often at its first step in the second functional, once it is predicted to gain under 4 meV more in the first or 8 meV in the second, and that gain is counted. One that runs out of steps may have up to 50 meV left. The size correction (after Kumagai and Oba) uses a static permittivity of 11.5 to 14.8 by axis. Of three sites it is on the one that is lowest at a charge of 0, by 0.45 and 2.78 eV in PBEsol. Its other charges were started only there, and on another site its levels may differ.", "VASP then ran HSE06 on seven of the defect's structures and on the perfect cell, with the atoms held. Those are the states that were stable in r²SCAN or might become so, and the hybrid hasn't tested any other charge. The valence-band top is the perfect cell's highest level, moved by r²SCAN's step from its k-point to the true top, and the gap of 3.4 eV is HSE06's by our DFT code.", "As the Fermi level rises through the gap, the defect's charge goes from +1 to 0, then −2, then −4. (+1/0) lies 0.39 eV above the valence-band top and 2.96 eV below the conduction-band bottom. (0/−2) lies 2.18 eV above the valence-band top and 1.17 eV below the conduction-band bottom. It takes more than one electron at once (negative U), and there the charge −1 lies 0.20 eV higher. (−2/−4) lies 2.29 eV above the valence-band top and 1.06 eV below the conduction-band bottom. It takes more than one electron at once (negative U), and there the charge −3 lies 0.25 eV higher.", "Counting from the valence-band top, the study from r²SCAN's energies, in the same gap, has (+1/0) at 0.48 eV; (0/−2) at 2.02 eV; (−2/−4) at 2.16 eV.", "At a charge of 0, its nearest Se (at first 1.71 Å away) moves about 0.25 Å inwards. At a charge of +1, with one unpaired electron and 38% of the atoms' spin on one Se, its nearest Se (at first 1.71 Å away) moves about 0.3 Å inwards. At a charge of −2, its nearest Se (at first 1.71 Å away) moves about 0.15 Å inwards. At a charge of −4, one O atom nearby moves 1.1 Å away from the site, and then has 4 Sr at 2.31 to 2.38 Å, while 2 other O atoms move 0.6 to 0.7 Å.", "At a charge of −4, HSE06 leaves a force of 0.9 eV/Å, net of any in the perfect cell, on an atom, so that state might gain up to some tenths of an eV by relaxing.", "In the study in r²SCAN, the last hole at a charge of +1 is bound hardly more deeply, if at all, than one that traps itself in the perfect crystal, which gains 0.35 eV with its self-interaction avoided. So it may belong or pass to the host, and that charge may not be stable. HSE06 often makes so wide a gap too narrow, by a few tenths of an eV or, in the widest, by over 2 eV, so levels may lie further from one edge or both than is given, and one just inside the true gap may be missed."]}, "run_times": {"this_property": ["Our DFT code, r²SCAN single point (11 atoms, 40 k-points): 14 s on 4 vCPUs (AMD EPYC).", "Our DFT code, HSE06 single point with band energies (11 atoms, 40 k-points, bands at 4 k-points): 97 s on 16 vCPUs (AMD EPYC).", "Our DFT code, r²SCAN single point with band energies (11 atoms, 90 k-points, bands at 4 k-points): 19 s on 4 vCPUs (AMD EPYC).", "Our DFT code, r²SCAN DFPT Γ-point phonons, permittivity and Born charges with their ground state (11 atoms, 60 k-points, further k-points of its own for the field's response): 40 s on 16 vCPUs (AMD EPYC).", "pydefect, finite-size charge corrections, 24 runs: 2 to 3 s each on 4 vCPUs, summing to 49 s.", "Its runs, timed or not, include those on the perfect crystal, and the semilocal search for the defect's structures."]}}